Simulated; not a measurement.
{"formula": "CsNiBr3", "space_group": "P6_3/mmc", "property": "effective masses", "method": {"name": "r²SCAN+U+rVV10 without spin–orbit coupling or phonons, as the bare bands' conductivity masses, averaged over each edge's carriers at 300 K", "program": "The DFT code and BoltzTraP2 26.3.1"}, "notes": ["A carrier's mass is the harmonic mean over directions.", "The distance to the next band is the least at one k-point, among the states within 0.1 eV of the edge.", "The masses are averaged over magnetic domains.", "Spin–orbit coupling splits a degenerate valence top, and can make the holes' density-of-states mass lighter.", "The moments are held in their order, which a real crystal may have lost at 300 K. Another order, even of nearly the same energy, can halve or double a heavy mass.", "These masses can depend strongly on the U, and with the same U two codes differed by a quarter in one of our tests. Real carriers in such a crystal may hop as small polarons, which are left out.", "The remaining notes are on the crystal's structure and ground state.", "In our tests on five chlorides and bromides, the gap in r²SCAN with a U was up to 1.5 eV too narrow.", "r²SCAN+U+rVV10 can choose the wrong magnetic order, or give one to a crystal that really has none."], "caution": "Some of these results are doubtful; see the notes after them.", "values": {"electron_mass_mₑ": 7.5, "electron_masses_by_direction_mₑ": {"in the ab plane": 5.8, "along c": 17}, "electron_density_of_states_mass_mₑ": 8.9, "effective_density_of_conduction_states_at_300_K_per_cm3": 6.6e+20, "distance_to_the_next_conduction_band_of_its_spin_eV": 0.0, "hole_mass_mₑ": 2.7, "hole_masses_by_direction_mₑ": {"in the ab plane": 2.3, "along c": 4.6}, "hole_density_of_states_mass_mₑ": 9.3, "effective_density_of_valence_states_at_300_K_per_cm3": 7.1e+20, "distance_to_the_next_valence_band_of_its_spin_eV": 0.0}, "structure": {"cell": {"a": 7.453, "c": 6.225}, "sites": [["Cs", "2c", "1/3", "2/3", 0.25], ["Ni", "2a", 0, 0, 0], ["Br", "6h", 0.842, 0.684, 0.25]], "relaxed_in": "r²SCAN+U+rVV10 (U = 2.4 eV on Ni)", "starting_structure": "a measured one from the Crystallography Open Database"}, "ground_state": {"method": "r²SCAN+U+rVV10", "program": "dft", "energy_above_hull_meV_per_atom": 0, "magnetic_order": "antiferromagnetic"}, "notes_on_the_results": {"notes": ["Two bands of one spin meet at the valence top.", "The magnetic cell is twice as large as the crystal's primitive cell. That folds the bands, so the next band can be the same one, brought from another wavevector."], "on_the_method": {"known_error": "We have no test on magnets or on bands as narrow as its electrons', whose masses depend strongly on the functional and the U, and whose real carriers often hop as small polarons."}}, "run_times": {"this_property": ["r²SCAN+U+rVV10 single point with band energies, 7 runs (20 atoms, 108 k-points, spin-polarised): from 22 s (bands at 1 k-point) to 1.9 min (bands at 320 k-points) on 16 vCPUs (AMD EPYC), summing to 8.0 min.", "BoltzTraP2, band interpolation and Boltzmann transport (20 atoms, 32 bands, 496 irreducible k-points): 19 s on 4 vCPUs (Intel Xeon).", "Together these used 2.1 vCPU-hours."]}}